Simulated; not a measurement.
{"material": "amorphous SiO₂/largely crystalline HfO₂ with an oxide layer of 75% Nd and 25% Sr", "family": "dipole layers between amorphous silica and largely crystalline hafnia", "design": {"dopant": "Nd", "codopant": "Sr", "share": 25}, "added_cations_1e14_per_cm2": {"Nd": 5.44, "Sr": 1.81}, "method": "Learned potentials made this structure. NEP89 quenched the two films, and PET-MAD relaxed them, and then, with every mass set to 25 u, melted the middle of the stack at 5000 K, held it at 3200 K for 4.5 ps, cooled it to 1400 K in 9 ps and then to 100 K, and relaxed it. r²SCAN in our DFT code at 500 eV (PAW, Γ point, dipole correction) then relaxed it for up to 12 steps, towards 0.12 eV/Å. Atoms tagged 0 stayed where the potentials put them, and those tagged 2 moved as one body. The undoped stacks' and crystalline oxides' values were calculated beforehand in our DFT code, with the same PAW files. A threshold shift is the vacuum step of a blank, which is the same stack with a layer of HfO₂, less this stack's. The learned potential is poor for open 4f shells, so it melted La in place of Nd, and only the DFT relaxation tells the two apart. There Nd is trivalent, with its 4f electrons held in the core, so their levels are left out of the gap.", "check_against_measurements": "This method missed its check: for six elements, differences between mean shifts were 0.32 V off, where 0.25 was allowed and predicting no change gives 0.44. That supports a large change's direction, and not its size. The other quantities are unchecked. No measured shift was compared for Nd. Measured with Sr alone, in other stacks: the most negative of five caps of unknown dose (Kirsch et al., Applied Physics Letters, 2008), whose shifts were 0.25 to 0.6 V in size (Sivasubramani et al., VLSI Symposium 2007).", "limits": "There is no silicon channel, gate metal or fixed charge, and the layer was put at the interface by hand. The potentials have no explicit long-range electrostatics. PET-MAD's energies favour large dipoles more than r²SCAN's do, so it probably exaggerates differences between layers. The slab's free faces can set its gap. The melt's height is fixed by an assumed volume for each oxide, which the added thickness mostly repeats.", "note": "This is one small glass. Its step scatters from glass to glass by 0.6 to 1.2 V, depending on the layer, so only the mean of many is a prediction. A state's shares are as our DFT code divides it among the atoms, and another division would give other shares.", "caution": "Some of these results are doubtful; see the notes after them.", "zero_of_the_shifts": "The blank only adds HfO₂ to HfO₂, which should shift nothing, yet its vacuum step lies 0.26 ± 0.05 V from that of the stack with no layer, for an unknown cause. So the zero of these shifts is unsure by about that much, and those from the blank were mostly more negative than the measured ones.", "threshold_shift_of_all_cells_V": {"mean": -0.916, "standard_error": 0.079, "cells": 127, "mean_from_the_stack_with_no_layer": -0.652}, "r2SCAN": {"vacuum_step_hafnia_less_silica_eV": 0.649, "slab_gap_eV": 3.267, "highest_filled_state_shares": {"O": 0.96, "Si": 0.0, "Hf": 0.04, "Nd": 0.0, "Sr": 0.0}, "lowest_empty_state_shares": {"O": 0.67, "Si": 0.29, "Hf": 0.0, "Nd": 0.02, "Sr": 0.01}, "threshold_shift_V": -1.676, "largest_force_left_eV_per_angstrom": 0.099, "dopants": {"Nd": {"effective_coordination_number": 5.29, "oxygen_bond_angstrom": 2.376, "share_of_its_oxygens_on_Si": 0.33, "share_of_its_oxygens_on_Hf": 0.7}, "Sr": {"effective_coordination_number": 5.46, "oxygen_bond_angstrom": 2.549, "share_of_its_oxygens_on_Si": 0.5, "share_of_its_oxygens_on_Hf": 0.6}}, "Si_O_Si_bridges": 42, "oxygens_on_one_Si": 11, "O_O_bonds": 0}, "structure_from_the_learned_potentials": {"cell_angstrom": [10.5, 10.5, 29.0], "elements": "O Si O Si O O O O O O Si O Si O O O O Si O Si O O O Si O O Si O O O O Si Si Si O O Si O Si O O O O O O O Si Si Si O Si O Si Si O Si O O O O Si O Si Si O O O O O O Si O O Hf O O O O O O O Hf O O Hf O O Hf Hf Hf Hf O O O O O Hf O O O O O Hf O Hf Hf Hf O Hf O Hf Hf O O O Hf O Hf Hf O O O O Hf O O O O O O Hf O O Hf O O Hf O O Hf Hf O O O O Nd O Nd O O O O O O Sr O Nd O Nd O Nd Nd Sr", "tags": "1000110001011011010110111001100111110001110011100010011110000100000001001121121222111222111222112121122121211221121121122122122221122211211222111111111111111111111", "positions_angstrom": [[1.232, 3.891, 9.209], [8.499, 0.38, 6.269], [6.005, 5.307, 7.862], [9.253, 5.872, 6.804], [8.979, 9.133, 16.253], [6.66, 3.514, 10.005], [2.183, 1.842, 8.05], [8.112, 10.235, 7.712], [0.698, 2.908, 6.13], [6.347, 9.003, 9.305], [9.8, 2.844, 6.977], [10.051, 5.515, 10.294], [1.03, 2.277, 9.054], [5.594, 0.103, 7.243], [4.248, 5.0, 12.062], [0.692, 5.101, 15.822], [1.512, 9.627, 7.719], [6.458, 7.93, 10.535], [10.091, 1.973, 8.313], [9.427, 6.925, 9.691], [4.313, 4.439, 9.462], [7.318, 10.379, 5.257], [6.778, 1.012, 9.554], [8.994, 1.931, 13.073], [1.049, 9.513, 16.221], [7.854, 5.862, 5.972], [1.434, 7.113, 5.955], [2.196, 8.216, 12.204], [2.759, 8.407, 9.674], [1.994, 0.681, 5.69], [9.397, 4.352, 7.343], [1.757, 7.783, 10.785], [1.356, 2.308, 11.974], [4.43, 1.682, 12.996], [2.807, 2.127, 12.678], [5.196, 6.806, 10.349], [5.011, 2.874, 6.054], [5.503, 6.865, 5.754], [4.252, 7.87, 5.762], [7.984, 7.205, 10.401], [2.266, 6.032, 10.509], [1.257, 1.622, 10.502], [9.069, 6.907, 8.068], [4.816, 9.271, 5.046], [0.193, 7.88, 10.218], [8.891, 3.343, 13.863], [6.719, 2.032, 10.775], [2.5, 8.381, 8.11], [2.096, 2.129, 6.446], [8.59, 2.023, 6.247], [4.142, 5.575, 10.61], [5.71, 4.23, 5.473], [5.738, 3.947, 8.738], [1.016, 4.85, 10.466], [8.055, 2.159, 11.687], [10.281, 9.455, 17.227], [5.034, 2.797, 13.985], [1.685, 7.072, 7.575], [0.053, 6.23, 5.836], [9.991, 10.393, 5.963], [1.025, 9.971, 6.189], [5.364, 1.743, 11.626], [6.66, 10.376, 8.425], [6.28, 5.552, 6.26], [3.852, 8.416, 7.229], [5.303, 1.534, 5.172], [3.381, 3.003, 6.02], [5.571, 2.79, 7.599], [1.128, 8.597, 5.36], [4.286, 0.255, 13.728], [5.718, 0.02, 5.62], [2.946, 6.941, 5.269], [1.096, 6.072, 20.406], [6.154, 6.07, 16.035], [6.356, 9.321, 22.134], [4.721, 7.84, 20.037], [7.91, 7.768, 19.309], [6.354, 4.074, 22.135], [5.748, 7.335, 17.796], [8.107, 3.748, 23.946], [8.106, 8.999, 23.947], [4.604, 5.188, 22.429], [6.269, 9.974, 17.963], [10.391, 8.148, 18.239], [1.009, 3.916, 17.585], [9.855, 9.322, 22.131], [1.113, 1.306, 23.894], [8.105, 10.437, 22.421], [7.449, 8.475, 17.461], [2.712, 1.283, 19.788], [9.169, 4.974, 15.311], [9.858, 1.347, 21.94], [4.607, 1.306, 23.893], [2.852, 4.075, 22.136], [5.551, 2.343, 17.305], [2.73, 6.803, 14.481], [4.606, 10.436, 22.422], [4.435, 0.024, 20.212], [1.103, 3.746, 23.954], [10.127, 5.26, 18.546], [2.704, 7.95, 18.554], [6.355, 6.598, 21.944], [2.855, 7.852, 23.525], [8.146, 5.446, 20.223], [2.854, 2.599, 23.521], [4.346, 3.78, 17.865], [9.856, 2.601, 23.522], [8.221, 6.157, 16.817], [9.838, 1.205, 19.765], [1.101, 8.999, 23.948], [1.105, 5.186, 22.428], [9.8, 6.803, 19.759], [7.109, 4.435, 15.341], [2.858, 1.352, 21.934], [8.74, 6.364, 13.914], [2.984, 6.484, 19.856], [4.601, 3.746, 23.949], [6.229, 6.504, 19.74], [4.382, 9.12, 18.447], [9.858, 4.071, 22.135], [8.098, 1.309, 23.891], [6.286, 4.839, 18.315], [1.111, 6.558, 23.898], [1.104, 10.438, 22.42], [8.416, 2.664, 19.316], [2.86, 6.602, 21.941], [2.854, 9.326, 22.139], [9.855, 6.598, 21.944], [8.107, 6.558, 23.899], [5.408, 6.22, 14.163], [8.297, 4.377, 18.34], [6.353, 1.348, 21.935], [4.606, 8.996, 23.947], [6.356, 7.85, 23.526], [3.126, 0.27, 18.103], [2.657, 2.99, 16.711], [9.856, 7.854, 23.523], [4.595, 5.302, 20.276], [9.378, 3.47, 16.849], [6.353, 2.601, 23.519], [8.107, 5.188, 22.426], [4.605, 6.555, 23.903], [1.056, 0.162, 20.35], [4.049, 2.73, 19.549], [6.694, 8.108, 15.494], [4.265, 8.255, 13.709], [9.927, 0.317, 17.977], [2.873, 0.524, 15.931], [1.022, 2.501, 19.083], [8.213, 0.164, 20.317], [8.385, 0.662, 13.834], [1.156, 3.952, 11.813], [4.363, 5.209, 16.368], [6.404, 8.439, 12.06], [6.849, 4.836, 12.875], [3.829, 8.978, 16.231], [6.306, 1.402, 19.51], [0.11, 1.692, 12.783], [3.367, 4.681, 14.328], [2.497, 5.14, 18.304], [1.938, 7.234, 16.521], [8.231, 8.586, 13.956], [7.064, 2.05, 15.531]]}, "structure_after_r2SCAN": {"cell_angstrom": [10.5, 10.5, 29.0], "elements": "O Si O Si O O O O O O Si O Si O O O O Si O Si O O O Si O O Si O O O O Si Si Si O O Si O Si O O O O O O O Si Si Si O Si O Si Si O Si O O O O Si O Si Si O O O O O O Si O O Hf O O O O O O O Hf O O Hf O O Hf Hf Hf Hf O O O O O Hf O O O O O Hf O Hf Hf Hf O Hf O Hf Hf O O O Hf O Hf Hf O O O O Hf O O O O O O Hf O O Hf O O Hf O O Hf Hf O O O O Nd O Nd O O O O O O Sr O Nd O Nd O Nd Nd Sr", "tags": "1000110001011011010110111001100111110001110011100010011110000100000001001121121222111222111222112121122121211221121121122122122221122211211222111111111111111111111", "positions_angstrom": [[1.207, 3.918, 9.198], [8.499, 0.38, 6.269], [6.005, 5.307, 7.862], [9.253, 5.872, 6.804], [8.567, 9.228, 15.981], [6.614, 3.517, 10.018], [2.183, 1.842, 8.05], [8.112, 10.235, 7.712], [0.698, 2.908, 6.13], [6.297, 8.992, 9.242], [9.8, 2.844, 6.977], [9.981, 5.539, 10.265], [1.028, 2.299, 9.058], [5.594, 0.103, 7.243], [4.058, 4.902, 11.939], [0.358, 5.272, 15.609], [1.512, 9.627, 7.719], [6.371, 7.936, 10.49], [10.091, 1.973, 8.313], [9.368, 6.955, 9.698], [4.272, 4.452, 9.366], [7.318, 10.379, 5.257], [6.713, 1.022, 9.521], [8.869, 1.948, 13.022], [0.653, 9.576, 15.904], [7.854, 5.862, 5.972], [1.434, 7.113, 5.955], [2.08, 8.391, 12.155], [2.743, 8.414, 9.666], [1.994, 0.681, 5.69], [9.397, 4.352, 7.343], [1.686, 7.85, 10.77], [1.253, 2.36, 11.975], [4.327, 1.754, 12.973], [2.695, 2.207, 12.686], [5.144, 6.779, 10.321], [5.011, 2.874, 6.054], [5.503, 6.865, 5.754], [4.252, 7.87, 5.762], [7.91, 7.244, 10.359], [2.172, 6.085, 10.471], [1.208, 1.652, 10.51], [9.069, 6.907, 8.068], [4.816, 9.271, 5.046], [0.132, 7.925, 10.172], [8.652, 3.38, 13.73], [6.653, 2.014, 10.762], [2.5, 8.381, 8.11], [2.096, 2.129, 6.446], [8.59, 2.023, 6.247], [4.054, 5.564, 10.535], [5.71, 4.23, 5.473], [5.738, 3.947, 8.738], [0.948, 4.89, 10.447], [8.034, 2.085, 11.575], [9.89, 9.524, 16.925], [4.937, 2.915, 13.883], [1.685, 7.072, 7.575], [0.053, 6.23, 5.836], [9.991, 10.393, 5.963], [1.025, 9.971, 6.189], [5.289, 1.745, 11.599], [6.66, 10.376, 8.425], [6.28, 5.552, 6.26], [3.852, 8.416, 7.229], [5.303, 1.534, 5.172], [3.381, 3.003, 6.02], [5.571, 2.79, 7.599], [1.128, 8.597, 5.36], [4.138, 0.345, 13.713], [5.718, 0.02, 5.62], [2.946, 6.941, 5.269], [0.671, 6.201, 20.093], [5.839, 6.121, 15.873], [5.912, 9.426, 21.82], [4.297, 7.942, 19.752], [7.497, 7.888, 19.049], [5.909, 4.179, 21.821], [5.365, 7.479, 17.53], [7.662, 3.853, 23.632], [7.661, 9.104, 23.632], [4.159, 5.293, 22.114], [5.862, 10.12, 17.676], [10.003, 8.207, 17.908], [0.641, 3.996, 17.305], [9.41, 9.427, 21.816], [0.668, 1.411, 23.579], [7.66, 10.542, 22.106], [7.046, 8.613, 17.225], [2.274, 1.369, 19.484], [8.872, 5.106, 15.104], [9.413, 1.452, 21.625], [4.162, 1.411, 23.579], [2.408, 4.18, 21.822], [5.282, 2.512, 17.155], [2.453, 6.84, 14.262], [4.162, 10.541, 22.107], [3.995, 0.097, 19.893], [0.659, 3.851, 23.639], [9.73, 5.289, 18.308], [2.298, 8.057, 18.244], [5.911, 6.703, 21.63], [2.41, 7.957, 23.211], [7.719, 5.531, 19.906], [2.41, 2.704, 23.206], [4.001, 3.895, 17.674], [9.411, 2.706, 23.207], [7.901, 6.297, 16.587], [9.4, 1.282, 19.46], [0.656, 9.104, 23.633], [0.66, 5.292, 22.114], [9.382, 6.877, 19.453], [6.848, 4.483, 15.229], [2.413, 1.457, 21.619], [8.465, 6.442, 13.675], [2.556, 6.593, 19.548], [4.156, 3.851, 23.635], [5.817, 6.626, 19.461], [3.961, 9.223, 18.17], [9.414, 4.176, 21.82], [7.654, 1.414, 23.576], [5.911, 5.012, 18.005], [0.667, 6.664, 23.583], [0.659, 10.543, 22.106], [7.945, 2.709, 18.982], [2.415, 6.707, 21.627], [2.409, 9.431, 21.824], [9.41, 6.703, 21.629], [7.662, 6.663, 23.585], [5.114, 6.206, 13.986], [7.9, 4.439, 18.064], [5.909, 1.454, 21.62], [4.162, 9.101, 23.632], [5.912, 7.955, 23.211], [2.709, 0.374, 17.784], [2.313, 3.064, 16.373], [9.411, 7.959, 23.208], [4.172, 5.39, 19.921], [9.076, 3.543, 16.593], [5.909, 2.706, 23.204], [7.662, 5.293, 22.112], [4.161, 6.66, 23.589], [0.618, 0.25, 20.035], [3.645, 2.794, 19.296], [6.276, 8.192, 15.234], [4.081, 8.317, 13.77], [9.533, 0.399, 17.658], [2.441, 0.596, 15.641], [0.622, 2.576, 18.784], [7.785, 0.241, 19.99], [8.256, 0.668, 13.753], [1.052, 3.998, 11.796], [4.012, 5.32, 16.181], [6.262, 8.518, 11.973], [6.537, 4.756, 12.802], [3.446, 9.04, 15.944], [5.867, 1.442, 19.237], [0.013, 1.762, 12.802], [3.14, 4.75, 14.177], [2.09, 5.238, 18.018], [1.551, 7.33, 16.237], [7.9, 8.652, 13.778], [6.906, 2.075, 15.502]]}, "notes_on_the_results": {"known_limit": "Where our DFT code holds a lanthanide's 4f shell in the core, it uses pslibrary's PAW files with an added f projector. That projector was set by agreement with VASP, so a repeat in VASP isn't wholly independent. "}, "run_times": ["melt and quench of 2 cells with the learned potential PET-MAD, 64 runs (163 atoms): 2,033 to 6,012 s each on 4 vCPUs (AMD EPYC, Intel Xeon).", "r²SCAN relaxation in our DFT code, 127 runs (163 atoms): 137 to 803 s each on 16 vCPUs (AMD EPYC, Intel Xeon).", "HSE06 single point in our DFT code, 4 runs (163 atoms): 498 to 912 s each on 16 vCPUs (AMD EPYC, Intel Xeon)."]}